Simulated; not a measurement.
{"formula": "MgCo2SbO6", "space_group": "R3", "property": "refractive index and optical absorption", "method": {"name": "r²SCAN+U by independent particles, moved to HSE06's gap, without excitons, local fields, phonons or spin–orbit coupling", "program": "dft", "known_error": "We have no test on magnets, and in our tests on 54 other crystals with direct gaps over 1.2 eV, it missed the refractive index measured below the gap by 3% on average."}, "notes": ["In a magnet one shift for all transitions is crude, and those within an ion's own shell, which colour many such crystals, are missing. If p, d or f levels of Sb form a band edge, spin–orbit coupling mixes them, which can brighten a weak or forbidden transition, though not one that parity forbids.", "The onsets share the error of HSE06's gap. In our tests on 44 magnetic insulators of 3d metals, HSE06 missed the measured gap, mostly an edge of absorption, by 0.7 eV on average, and was usually too wide.", "Coordinates of k are in the reciprocal axes of the conventional cell.", "The remaining notes are on the crystal's structure and ground state.", "In our tests on oxides, the gap in r²SCAN with a U missed measured ones by 0.5 eV on average, and was about as often too wide as too narrow.", "r²SCAN+U can choose the wrong magnetic order, or give one to a crystal that really has none."], "values": {"refractive_index_at_long_wavelengths": 2.07, "electronic_permittivity": 4.28, "refractive_index_at_589_nm": 2.14, "refractive_index_at_589_nm_by_polarisation": {"across c": 2.16, "along c": 2.09}, "birefringence_at_long_wavelengths": 0.057, "birefringence_at_589_nm": 0.064, "abbe_number": 21, "onset_of_direct_absorption_at_1_per_μm_eV": 4.02, "onset_above_band_gap_eV": 0.09, "onset_of_direct_absorption_at_10_per_μm_eV": 4.12, "direct_absorption_at_589_nm_per_μm": 0, "efficiency_of_an_ideal_solar_cell_0.5_μm_thick_by_direct_absorption_percent": 0.0}, "structure": {"cell": {"a": 5.066, "c": 13.924}, "sites": [["Mg", "3a", 0, 0, 0], ["Co", "3a", 0, 0, 0.2], ["Co", "3a", 0, 0, 0.7202], ["Sb", "3a", 0, 0, 0.5146], ["O", "9b", 0.0148, 0.305, 0.1126], ["O", "9b", 0.0342, 0.6883, 0.2702]], "relaxed_in": "r²SCAN+U (U = 2.3 eV on Co)", "starting_structure": "a calculated one from the Alexandria database"}, "ground_state": {"method": "r²SCAN+U", "program": "dft", "energy_above_hull_meV_per_atom": 33, "magnetic_order": "ferromagnetic"}, "notes_on_the_results": {"notes": ["Every transition is moved up by 1.17 eV, which makes the least direct gap 4.02 eV, as in HSE06. The band gap in HSE06 is 3.93 eV, and without a phonon or the flip of a spin nothing is absorbed between the two.", "The transition across r²SCAN+U's least direct gap, at a point near k = (0.33, 0.18, 0.53), is weak: its Kane energy 2|p|²/m is 0.27 eV, as a mean over polarisations (0.33 across c and 0.15 along c). The first transition at that point whose mean Kane energy is 1 eV or more lies 2.71 eV higher.", "Up to 11 eV, the mean ε₂, smoothed by 0.1 eV, has peaks of 3.6 at 4.4 eV, 4.5 at 5.9 eV and 5.1 at 6.7 eV."]}, "run_times": {"this_property": ["HSE06 single point with band energies (10 atoms, 4×4×4 k-mesh, bands at 2 k-points, spin-polarised): 45 s on 16 vCPUs (AMD EPYC).", "r²SCAN+U single point with independent-particle optics, 2 runs (10 atoms, 8×8×8 k-mesh, spin-polarised): 56 s (1 k-point for the optics, 25 empty bands) and 4.5 min (36 empty bands, k·p interpolation between the k-points) on 16 vCPUs (AMD EPYC).", "Together these used 99 vCPU-minutes."]}}